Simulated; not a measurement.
{"formula": "BaCoO3", "space_group": "Cmcm", "property": "band gap", "method": {"name": "HSE06, without phonons or spin–orbit coupling", "program": "dft", "known_error": "In our tests on 44 magnetic insulators of 3d metals, HSE06 missed the measured gap, mostly an edge of absorption, by 0.7 eV on average, and was usually too wide."}, "notes": ["HSE06's band edges were sought on its k-mesh, at points where the ground state's bands lie at or near their edges, and where its own levels pointed to a narrower gap. So a place that symmetry doesn't fix is usually taken from those bands, and is only rough.", "Coordinates of k are in the reciprocal axes of the conventional cell.", "The remaining notes are on the crystal's structure and ground state.", "r²SCAN+U can choose the wrong magnetic order, or give one to a crystal that really has none."], "caution": "The crystal's structure or ground state is in some doubt; see the notes after the results.", "values": {"band_gap_eV": 2.4, "gap_type": "indirect", "valence_top_at": "near k = (0.05, 0.01, 0.21)", "conduction_bottom_at": "zone-boundary point k = (0, 0, 0.5)", "least_direct_gap_eV": 2.46, "least_direct_gap_at": "zone-boundary point k = (0, 0, 0.5)", "sizes_of_the_largest_moments_within_atomic_spheres_μB": {"Co": 2.07, "O": 0.47}}, "measured": ["Measured on BaCoO3 (hexagonal, chains of face-sharing CoO6 octahedra, P63/mmc): ordered moment 0.53 μB (for Co, neutron powder diffraction)."], "structure": {"cell": {"a": 5.894, "b": 9.782, "c": 5.246}, "sites": [["Ba", "4c", 0, 0.1805, 0.25], ["Co", "4c", 0, 0.5438, 0.25], ["O", "4c", 0, 0.7268, 0.25], ["O", "8e", 0.2927, 0, 0]], "relaxed_in": "r²SCAN+U (U = 2.3 eV on Co)", "starting_structure": "a calculated one from the Alexandria database"}, "ground_state": {"method": "r²SCAN+U", "program": "dft", "energy_above_hull_meV_per_atom": 122, "band_gap_eV": 1.07, "magnetic_order": "antiferromagnetic"}, "notes_on_the_results": {"notes": ["The remaining notes are on the crystal's structure and ground state.", "The crystal's relaxation began in space group P2_1/m with 10 atoms in the primitive cell, and ended within 0.03 Å of the higher symmetry of space group Cmcm.", "The crystal lies 122 meV per atom above another structure of this formula, one from the Materials Project in space group P6_3/mmc."]}, "run_times": {"this_property": ["HSE06 single point with band energies (10 atoms, 48 k-points, bands at 7 k-points, spin-polarised): 33 s on 16 vCPUs (AMD EPYC)."]}}